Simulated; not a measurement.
{"formula": "YN", "space_group": "Fm-3m", "property": "phonon-limited carrier mobility", "of": {"carriers": "holes"}, "method": {"name": "Iterated Boltzmann equation with all phonons and electron–phonon matrix elements in PBEsol at the structure given, dipoles and quadrupoles included, on bands that our own script fitted to HSE06's, with spin–orbit coupling in the bands but not in the permittivities", "program": "ABINIT 10.8.3, and our DFT code for HSE06's bands", "known_error": "It leaves out defects, dopants and two-phonon scattering, and in our tests on ten mobilities it gave 0.7 to 3.2 times the measured value, and typically 1.7 times."}, "caution": "Some of these results are doubtful; see the notes after them.", "values": {"drift_mobility_300K_cm2_per_V_s": 190, "weighted_mobility_300K_cm2_per_V_s": 160, "diffusion_coefficient_300K_cm2_per_s": 4.9, "momentum_relaxation_time_300K_fs": 62, "acoustic_branches_share_of_resistance_to_nearest_5_percent": 5, "conductivity_mass_300K_in_electron_masses": 0.58, "density_of_states_mass_of_all_valleys_300K_in_electron_masses": 0.89, "effective_density_of_states_300K_1e19_per_cm3": 2.1, "modelled_seebeck_coefficient_at_1e18_per_cm3_300K_microvolt_per_K": 440, "modelled_highest_power_factor_300K_microwatt_per_cm_K2": 19, "electronic_permittivity": 9.5, "static_permittivity": 85.8, "highest_phonon_energy_meV": 71}, "structure": {"cell": {"a": 4.896}, "sites": [["Y", "4a", 0, 0, 0], ["N", "4b", 0.5, 0.5, 0.5]], "relaxed_in": "r²SCAN", "starting_structure": "a measured one from the Crystallography Open Database"}, "ground_state": {"method": "r²SCAN", "program": "our DFT code", "energy_above_hull_meV_per_atom": 0, "magnetic_order": "none"}, "notes_on_the_results": {"notes": ["The holes lie in one valley at Γ. The band's next maximum is 0.43 eV further from the gap, in three valleys at X. The band nearest the gap holds 76% of the holes, and the next bands hold the rest.", "The permittivities are PBEsol's, with its gap widened by 0.99 eV, as much as HSE06 widens it between PBEsol's edges. 1/ε∞ − 1/ε₀, together with the polar phonons' energy, sets how strongly those of long wavelength scatter. At shorter wavelengths the scattering keeps more of PBEsol's own screening.", "The Seebeck coefficient and the power factor are from a model with these carriers alone, in which the conductivity is a power of the energy, fitted to the Boltzmann equation's solution. The power factor is the highest within the doping that the model covers, at about 3 × 10¹⁹ per cm³. The model leaves out scattering by dopants, screening by their carriers, and phonon drag. In our tests on 19 samples of seven crystals, within the doping that it covers, it gave 0.3 to 1.4 times the measured Seebeck coefficients, and typically 0.8 times. It gave 1.2 to 6 times four measured power factors. With a third as many wavevectors the power factor is 10% higher.", "With PBEsol's own bands (conductivity mass 0.58 mₑ) and electronic permittivity (12.9), the mobility would be about the same. With a third as many wavevectors for the carriers, the mobility is 5% higher.", "So large a static permittivity rests on soft harmonic phonons, in a functional that didn't relax the structure, and may be far off. Seven such crystals got 0.5 to 4.7 times their measured values, and typically 1.2 times.", "The remaining notes are on the crystal's structure and ground state.", "At its size, the gap in r²SCAN is typically 20 to 40% too narrow, by our tests, and can be under half the real one."]}, "run_times": {"this_property": ["ABINIT, PBEsol search for band valleys with its ground state (2 atoms, bands with spin–orbit coupling): 2.6 min on 32 vCPUs (AMD EPYC).", "ABINIT, PBEsol DFPT electron–phonon coupling with its ground state and iterative Boltzmann mobilities (2 atoms, 5×5×5 q-mesh, k-meshes up to 76×76×76 near the band edge, bands with spin–orbit coupling): 29 min on 32 vCPUs (AMD EPYC)."]}}